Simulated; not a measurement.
{"formula": "Mn2Co2RhIrAl2", "space_group": "P-4m2", "property": "electric field gradients and quadrupole couplings", "method": {"name": "r²SCAN", "program": "dft", "known_error": "These runs use the DFT code's usual PAW data, as the ground state did."}, "notes": ["The gradients are for atoms at rest. Vzz is the tensor's principal value of largest size. A coupling is the size of eQVzz/h, for the isotope's tabulated quadrupole moment Q (Stone, IAEA, INDC(NDS)-0833, 2021). A site's number counts its element's sites in the structure's order.", "Spin–orbit coupling is left out, which can move the gradients at and beside Ir. In our tests it moved some heavy elements' by next to nothing, and Bi's in Bi₂Se₃ by over half.", "The gradients are those of the magnetic state, whose order, uneven filling of the orbitals or slight distortion can give a site a gradient or an asymmetry that the structure's symmetry forbids. Where it makes a site's atoms differ, the largest is given. An NQR line leaves out the hyperfine field of that order, which would split it.", "The remaining notes are on the crystal's structure and ground state.", "r²SCAN puts the magnetic metals Cr, Fe and Co too low in energy beside many of their compounds, so one that has been made can seem unstable, most of all where that element is among its competing phases.", "r²SCAN can give a metal moments that are too large, or that the real one lacks, and can choose the wrong order."], "caution": "Some of these results are doubtful; see the notes after them.", "structure": {"cell": {"a": 4.152, "c": 5.868}, "sites": [["Mn", "2g", 0, 0.5, 0.2502], ["Co", "1a", 0, 0, 0], ["Co", "1c", 0.5, 0.5, 0.5], ["Rh", "1b", 0.5, 0.5, 0], ["Ir", "1d", 0, 0, 0.5], ["Al", "2g", 0, 0.5, 0.7524]], "relaxed_in": "r²SCAN", "starting_structure": "a calculated one from the Open Quantum Materials Database"}, "values": {"sites": {"Mn": {"Vzz_1e21_V_per_m2": -0.29, "asymmetry": 0.84, "isotope": "55Mn", "quadrupole_coupling_size_MHz": 2.3, "highest_NQR_line_MHz": 0.625}, "Co1": {"Vzz_1e21_V_per_m2": 0.42, "asymmetry": 0.0, "isotope": "59Co", "quadrupole_coupling_size_MHz": 4.27, "highest_NQR_line_MHz": 0.915}, "Co2": {"Vzz_1e21_V_per_m2": -0.53, "asymmetry": 0.0, "isotope": "59Co", "quadrupole_coupling_size_MHz": 5.4, "highest_NQR_line_MHz": 1.16}, "Rh": {"Vzz_1e21_V_per_m2": -0.4, "asymmetry": 0.0}, "Ir": {"Vzz_1e21_V_per_m2": 0.72, "asymmetry": 0.0, "Vzz_axis": "along c", "isotope": "191Ir", "quadrupole_coupling_size_MHz": 14.2, "highest_NQR_line_MHz": 7.08}, "Al": {"Vzz_1e21_V_per_m2": 0.23, "asymmetry": 0.98, "isotope": "27Al", "quadrupole_coupling_size_MHz": 0.82, "highest_NQR_line_MHz": 0.218}}}, "ground_state": {"method": "r²SCAN", "program": "dft", "energy_above_hull_meV_per_atom": 74, "magnetic_order": "ferromagnetic"}, "notes_on_the_results": {"notes": ["By Löwdin's projections in the DFT code, Ir's d orbitals hold 8.17 electrons, and dxy + dx²−y² − (dxz + dyz)/2 − dz² is +0.02, with z along the axis of Vzz. These counts move charge from anions to cations, so they compare only between sites with like neighbours, and to about 0.03 electron. A positive imbalance makes Vzz more positive, but uneven p orbitals, which aren't counted, often outweigh it.", "The gradient at Ir is less sure than the known error says.", "At Mn, Co1, Co2, Rh and Al, a coarser mesh of k-points may change the gradient by up to a quarter, or by 0.04 × 10²¹ V/m² where it is small.", "Where the asymmetry is near 1, Vzz's sign and axis say little."]}, "run_times": {"this_property": ["r²SCAN single point with electric field gradients (8 atoms, 3,920 k-points, spin-polarised): 59 s on 16 vCPUs (Intel Xeon).", "r²SCAN single point with electric field gradients on a coarser k-mesh as a check (8 atoms, 1,792 k-points, spin-polarised): 89 s on 4 vCPUs (Intel Xeon).", "r²SCAN single point (8 atoms, 864 k-points, spin-polarised): 3.6 min on 4 vCPUs (Intel Xeon).", "Together these used 36 vCPU-minutes."]}}